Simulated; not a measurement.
{"formula": "La3Fe2Si7", "space_group": "Cmmm", "property": "magnetic ordering temperature, exchange couplings and magnons", "method": {"name": "r²SCAN linear response, with a classical Monte Carlo", "program": "The DFT code and UppASD 6.0.2"}, "notes": ["The spins are turned slightly, with all the electrons free to relax, and the energy is mapped on E = −Σ J e·e over pairs of unit vectors, so a positive J favours parallel spins.", "The Curie–Weiss temperature is much rougher than an ordering temperature, and can have the wrong sign where couplings compete.", "A coupling's neighbours are the number of such pairs that an atom of its first site has, on average.", "The remaining notes are on the crystal's structure and ground state.", "r²SCAN puts the magnetic metals Cr, Fe and Co too low in energy beside many of their compounds, so one that has been made can seem unstable, most of all where that element is among its competing phases.", "r²SCAN can give a metal moments that are too large, or that the real one lacks, and can choose the wrong order."], "caution": "Some of these results are doubtful; see the notes after them.", "structure": {"cell": {"a": 4.171, "b": 25.448, "c": 4.283}, "sites": [["La", "2a", 0, 0, 0], ["La", "4j", 0, 0.3158, 0.5], ["Fe", "4i", 0, 0.1263, 0], ["Si", "2c", 0.5, 0, 0.5], ["Si", "4i", 0, 0.2205, 0], ["Si", "4i", 0, 0.4103, 0], ["Si", "4j", 0, 0.0894, 0.5]], "relaxed_in": "r²SCAN", "starting_structure": "a guess, made by putting other elements into a structure that a learned potential had relaxed, and scaling its cell"}, "values": {"neel_temperature_K": 177, "mean_field_temperature_K": 276, "curie_weiss_temperature_K": -222, "model_keeps_the_order": true, "magnon_bandwidth_meV": 187, "fastest_magnon_speed_km_per_s": 64, "slowest_magnon_speed_km_per_s": 28, "mean_spins_with_what_they_induce_μB": {"Fe": 1.33}, "chief_couplings": [{"pair": "Fe–Fe", "distance_Å": 4.17, "neighbours": 2, "spins": "opposed", "J_meV": -9.9}, {"pair": "Fe–Fe", "distance_Å": 4.28, "neighbours": 2, "spins": "opposed", "J_meV": -9.0}, {"pair": "Fe–Fe", "distance_Å": 5.98, "neighbours": 4, "spins": "parallel", "J_meV": -7.0}, {"pair": "Fe–Fe", "distance_Å": 6.43, "neighbours": 1, "spins": "parallel", "J_meV": 5.0}, {"pair": "Fe–Fe", "distance_Å": 7.66, "neighbours": 2, "spins": "opposed", "J_meV": -8.9}, {"pair": "Fe–Fe", "distance_Å": 7.73, "neighbours": 2, "spins": "opposed", "J_meV": -5.6}, {"pair": "Fe–Fe", "distance_Å": 8.78, "neighbours": 2, "spins": "parallel", "J_meV": 3.2}, {"pair": "Fe–Fe", "distance_Å": 8.78, "neighbours": 2, "spins": "parallel", "J_meV": 1.7}, {"pair": "Fe–Fe", "distance_Å": 12.89, "neighbours": 2, "spins": "parallel", "J_meV": 1.3}, {"pair": "Fe–Fe", "distance_Å": 12.89, "neighbours": 2, "spins": "opposed", "J_meV": 0.8}]}, "ground_state": {"method": "r²SCAN", "program": "dft", "energy_above_hull_meV_per_atom": 156, "magnetic_order": "antiferromagnetic"}, "notes_on_the_results": {"notes": ["With all its spins parallel, the crystal lies 26 meV per spin above this order in r²SCAN, which is far less than in the model. So its spins don't follow the model, and none of these values can be relied on.", "In this calculation it is a metal.", "All of one atom's couplings add up to: Fe +72.9 meV. In such a sum each counts as positive where it favours this order. The model fades them out between 12 and 24 Å, and each sum is of the faded ones, though the chief couplings are given whole. Couplings that aren't listed change these sums markedly. Pairs that the crystal's symmetry relates have different couplings in this order, which no Heisenberg model on a rigid lattice would give. The couplings are therefore averaged for all but the magnons, and then add up to: Fe +71.3 meV. In the model, parallel spins lie 64 meV per spin above this order, with the structure held.", "This order isn't quite stable in the model, but cooling it in UppASD finds nothing that is lower by a thousandth of its energy.", "In one direction its order has next to no stiffness, since its layers or chains are hardly coupled or since couplings cancel, and a lone layer or chain of such spins never quite orders. So the Monte Carlo's figure is only an estimate: the temperature at which the order spreads across the finite sample that was simulated, or across one of its layers. Whether and where the real crystal orders would depend on its anisotropy and on quantum fluctuations, which are left out. Couplings that oppose this order cancel 42% of those that favour it. The Monte Carlo's figure is sensitive to errors in that share.", "The magnons are from linear spin-wave theory without anisotropy. The higher magnons would be broadened by the electrons' spin flips.", "The response is on a k-mesh of 189 points, with a smearing of 0.1 eV.", "A metal's distant couplings converge slowly. In our test on 142 metals of up to 16 atoms, by the force theorem, a k-mesh 1.5 times as fine, with the couplings faded out by 36 Å, changed the mean-field temperature by a median 1%. It changed those stiffnesses and magnon speeds that we would give as values by a median 3%, and one in ten by over 14%, and it reversed the order's stability against small turns in 9 of the metals."]}, "run_times": {"this_property": ["r²SCAN single point (24 atoms, 48 k-points, spin-polarised, light settings): 12 s on 16 vCPUs (AMD EPYC).", "r²SCAN single point with exchange couplings (24 atoms, 189 k-points, spin-polarised): 20 min on 16 vCPUs (Intel Xeon).", "UppASD, classical Heisenberg Monte Carlo temperature scan with the model's ground state and spin waves (4 spins and 1,032 couplings per cell, supercells of some thousands of spins): 7.7 min on 2 vCPUs (Intel Xeon).", "Together these used 5.7 vCPU-hours."]}}